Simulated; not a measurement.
{"formula": "Fe2Pd3Ag", "space_group": "P4/mmm", "property": "optical response and colour of a metal", "method": {"name": "r²SCAN", "program": "dft", "known_error": "In our tests on 21 metals, its reflectance near 633 nm missed the measured one by 4 percentage points in the median, but by 19 to 28 in copper, TiN and AuAl₂, and in an earlier test by 38 in VN."}, "notes": ["The spectrum is that of independent particles, without local fields or spin–orbit coupling. The free electrons' damping isn't calculated, but taken as 0.1 eV. The transitions between bands are smeared by 0.1 eV, and their lifetimes, which would smooth peaks and dips, are left out.", "A reflectance is a flat surface's at normal incidence, and the colour is that of its mirror reflection in daylight. They and ε are means over polarisations. The film is free-standing and has that mean ε, and the sunlight is AM1.5G. The sphere is far smaller than the wavelength, and a value for a range is a mean over photon energy.", "These are the figures of the magnetic order that is given, and can change much with that order. The plasma energy and colour can be far off if the moments are false.", "The lowest plasmon is taken as the first energy at which ε₁ rises through zero with an ε₂ under 2, or under 5 if that zero is sharp.", "The remaining notes are on the crystal's structure and ground state.", "r²SCAN puts the magnetic metals Cr, Fe and Co too low in energy beside many of their compounds, so one that has been made can seem unstable, most of all where that element is among its competing phases.", "r²SCAN can give a metal moments that are too large, or that the real one lacks, and can choose the wrong order."], "structure": {"cell": {"a": 2.768, "c": 11.35}, "sites": [["Fe", "2g", 0, 0, 0.1605], ["Pd", "1c", 0.5, 0.5, 0], ["Pd", "2h", 0.5, 0.5, 0.3148], ["Ag", "1b", 0, 0, 0.5]], "relaxed_in": "r²SCAN", "starting_structure": "a calculated one from the Alexandria database"}, "values": {"unscreened_plasma_energy_of_free_electrons_eV": 6.36, "least_unscreened_plasma_energy_over_polarisations_eV": 5.92, "polarisation_of_plasmon_and_onset": "none, as they are those of the mean ε", "lowest_plasmon_eV": null, "interband_onset_eV": null, "reflectance_percent": {"450 nm": 56, "550 nm": 60, "633 nm": 62, "650 nm": 62}, "permittivity_at_633_nm": {"ε1": -7.1, "ε2": 22}, "interband_ε2": {"0.5 eV": 35, "0.75 eV": 29, "1 eV": 26, "1.25 eV": 21, "1.5 eV": 20, "2 eV": 21, "3 eV": 13, "5 eV": 5.4}, "plasmonic_quality_−ε1/ε2_at_633_nm": 0.33, "colour_CIELAB": {"L*": 82, "a*": 1, "b*": 3, "C*": 4}, "sunlight_absorbed_by_an_opaque_piece_percent": 34, "daylight_through_a_10_nm_film_percent": 23, "width_of_hyperbolic_range_eV": 0.0, "absorption_of_a_small_sphere_in_water_um2_per_um3": {"400 to 700 nm": 16, "700 to 1350 nm": 5.4}, "mean_interband_ε2_from_800_to_2500_nm": 25}, "ground_state": {"method": "r²SCAN", "program": "dft", "energy_above_hull_meV_per_atom": 15, "magnetic_order": "ferromagnetic"}, "notes_on_the_results": {"notes": ["The free electrons' plasma energy is 6.36 eV (6.6 across c and 5.9 along c). The mean ε₁ first rises through zero at 8.26 eV, but with an ε₂ of 2.1 that is too damped to count as a plasmon. With such a loss a zero counts only if its width is under a fifth of its energy, and this one's width is 5.68 eV. The mean ε has no plasmon up to 24 eV.", "The mean ε₂ of the transitions between bands is already over 1 at 0.3 eV, the lowest energy that is looked at, so no onset is given.", "At 633 nm, depending on the polarisation, it reflects 63% across c and 61% along c, a contrast of 2 points.", "The absorption of a small sphere of it in water has no strong, clear peak between 0.5 and 5 eV, but rises to 99 μm² per μm³ by 5 eV. The sphere's plasmon needs ε₁ near −3.5 and a small ε₂."]}, "run_times": {"this_property": ["r²SCAN single point with independent-particle optics (6 atoms, 1,296 k-points, 324-point k-mesh for the optics, 112 bands, k·p interpolation between the k-points, spin-polarised): 2.1 min on 4 vCPUs (AMD EPYC)."]}}